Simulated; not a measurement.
{"title": "Diffusion of Cd through ZrN, by Zr vacancies", "series": ["Cd in conducting nitrides, on a metal's site", "Guests in ZrN, on the Zr site"], "method": "Plane-wave PAW DFT in our DFT code, in a neutral periodic cell of the ideal crystal, of fixed size, at 0 K, with no zero-point energy or spin–orbit coupling. The learned potentials PET-MAD-S 1.6 and PET-OMat-S 1.0 proposed starting structures, and give none of the values. r²SCAN relaxed them with quicker settings: a 2×2×2 k-mesh, a smearing of 0.2 eV, coarser grids, larger cores for a host's late metals, and plane waves that fade out around 390 eV. r²SCAN's energies are single points at those structures, on a 6×6×6 mesh (interpolated from a coarser one) with that cutoff at 510 eV and a search for lower electronic and magnetic states, and are extrapolated from a smearing of 0.1 eV to none. PBEsol, RPBE and optB86b-vdW gave single points on the coarse mesh, with spin only where r²SCAN has moments and with those structures stretched to each one's own lattice, and take r²SCAN's correction for the mesh.", "search": "As the barrier was high, each potential led a search of its own. In the one that is kept, the potential found 4 forms and tried 33 paths between them. Over both, r²SCAN made 9 relaxations, screened the saddles that could matter by single points, and made 6 climbing-image elastic bands, from bent starts. No saddle's vibrations were calculated. The search allows one vacancy, within 5.9 Å of the guest, and at most one host atom on a wrong site, so it leaves out clusters of vacancies. This is diffusion through the perfect lattice, while in a real film grain boundaries are often much faster.", "definitions": "The migration barrier is the highest saddle of the lowest path found on which the guest can travel without end, over the defect's lowest form. The pair has to travel as a whole, so the vacancy must also get round the guest, or leave it and come back. A binding energy is positive where the two attract. The activation energies are the highest saddle over the lone guest on its site, with and without the cost of making the vacancy, and hold at low temperature while few guests are paired. But where a vacancy costs less than the binding energy, most guests on these sites are paired in equilibrium, so the one with equilibrium vacancies counts from the pair, and equals the migration barrier. Clusters aren't allowed for. A guest that prefers another sort of site has to pay that difference too. A removed host atom goes to a reservoir at either of two limits. Each is where the host meets that pure element (hexagonal close-packed Zr; N₂ gas) or, if that comes first, where the other element's vacancies cost nothing. Each method has its own limits, which are named as in r²SCAN. These are outer bounds, which ignore antisites, the host's other compounds and any that the guest would form. A relaxation volume is by how much the defect would swell a free crystal, and directions are on the conventional cell's three axes.", "known_errors": "Against measurements, the main method's activation energies with equilibrium vacancies, taken at a pure element's chemical potential or midway between the two and not at these records' narrower limits, were 51% off on average (2.25 eV, and at worst 101% too high, for Mo in MoSi₂) for 10 cases in TiC, ZrC, NbC, NiAl, MoSi₂, TiSi₂, CoSi₂ and TiN, and 9 were too high. That misses our mark for the values. The other functionals erred alike. The cell's size and the search's limits explain a part. The rest, which wasn't tested, is probably that real samples are off stoichiometry, and diffuse by clusters of defects or along boundaries. So diffusion in a real film may be many decades faster. The barrier wasn't checked apart from the other terms. In tests, a final mesh 1.6 times as dense moved 9 barriers by 0.01 eV on average (0.4% of their size, and 0.03 eV at most), and 21 vacancies' formation energies by 0.03 eV on average (1.4% of their size, and 0.13 eV at most). Cells of twice the size moved 14 barriers by 0.09 eV on average (3.0% of their size, and 0.39 eV at most), and 12 vacancies' formation energies by 0.07 eV on average (2.3% of their size, and 0.29 eV at most). VASP in our DFT code's place moved 7 barriers by 0.01 eV on average (0.3% of their size, and 0.02 eV at most), and 4 vacancies' formation energies by 0.01 eV on average (0.3% of their size, and 0.02 eV at most). The search can miss a lower path or form. Of 53 routes that a test searched again, twice as hard and with other potentials, 4 ended with a saddle or a resting form over 0.1 eV lower, and 2 with one that much higher, by up to 23% of the barrier. Binding energies are less sure in proportion. The denser mesh moved 7 of them by 0.03 eV on average (9% of their size, and 0.06 eV at most), and the larger cells moved 10 by 0.04 eV (10%, and 0.14 eV at most).", "host": {"name": "ZrN", "structure": "rock salt", "space_group": "Fm-3m (225)", "r²SCAN lattice constants, Å": [4.586, 4.586, 4.586], "r²SCAN bulk modulus, GPa": 262, "supercell": "128 sites, at least 12.97 Å from their images", "formation energy, eV per atom": {"r²SCAN": -1.94, "PBEsol": -1.94, "RPBE": -1.54, "optB86b-vdW": -1.95}, "r²SCAN mean Bader charges, e": {"Zr": 1.98, "N": -1.98}, "r²SCAN chemical potentials, in eV from the pure elements'": {"Zr-rich (where N vacancies cost nothing)": {"Zr": -0.4, "N": -3.48}, "N-rich (where Zr vacancies cost nothing)": {"Zr": -2.62, "N": -1.26}}}, "values": {"migration barrier, eV": {"r²SCAN": 4.02, "PBEsol": 4.09, "RPBE": 3.73, "optB86b-vdW": 4.03}, "vacancy's formation energy, eV": {"against pure Zr": {"r²SCAN": 2.62, "PBEsol": 3.44, "RPBE": 2.42, "optB86b-vdW": 3.21}, "Zr-rich (where N vacancies cost nothing)": {"r²SCAN": 2.22, "PBEsol": 2.97, "RPBE": 1.97, "optB86b-vdW": 2.82}, "N-rich (where Zr vacancies cost nothing)": {"r²SCAN": 0.0, "PBEsol": 0.0, "RPBE": 0.0, "optB86b-vdW": 0.0}}, "activation energy with equilibrium vacancies, eV": {"Zr-rich (where N vacancies cost nothing)": {"r²SCAN": 6.21, "PBEsol": 7.01, "RPBE": 5.66, "optB86b-vdW": 6.8}, "N-rich (where Zr vacancies cost nothing)": {"r²SCAN": 4.02, "PBEsol": 4.09, "RPBE": 3.73, "optB86b-vdW": 4.03}}, "binding energy of the lowest pair, eV": {"r²SCAN": 0.03, "PBEsol": 0.05, "RPBE": 0.04, "optB86b-vdW": 0.05}, "activation energy at a fixed concentration of vacancies, eV": {"r²SCAN": 3.99, "PBEsol": 4.04, "RPBE": 3.69, "optB86b-vdW": 3.98}, "r²SCAN binding energy of a pair 5.62 Å apart, eV": 0.02, "the path's highest hop that moves the guest": {"in which": "the guest moves 2.83 Å", "its top over the lowest pair, eV": {"r²SCAN": 1.2, "PBEsol": 1.14, "RPBE": 0.99, "optB86b-vdW": 1.14}}, "directions": "That barrier is for travel in all three dimensions.", "agreement": "r²SCAN, PBEsol, RPBE and optB86b-vdW put the migration barrier from 3.73 to 4.09 eV, a spread of 9% of r²SCAN's value."}, "rates": {"about": "Each is log₁₀ of a rate in s⁻¹, as ν exp(−E/kT) with that functional's energy. ν is 4.6 THz, the frequency in a sine-shaped well of the limiting hop's r²SCAN height, length and mass. That leaves out the entropy and the number of equivalent hops, which can add two or more decades, and an error of 0.1 eV is 0.75 decades at 400 °C.", "one pair's passages over the highest saddle": {"100 °C": {"r²SCAN": -41.7, "PBEsol": -42.6, "RPBE": -37.7, "optB86b-vdW": -41.8}, "400 °C": {"r²SCAN": -17.5, "PBEsol": -18.0, "RPBE": -15.3, "optB86b-vdW": -17.5}, "800 °C": {"r²SCAN": -6.2, "PBEsol": -6.6, "RPBE": -4.9, "optB86b-vdW": -6.3}}}, "the lowest form, in r²SCAN": {"form": "The guest is on a site of Zr, 0.01 Å from its centre. Empty site: Zr (4.6 Å from the guest).", "guest's nearest atoms' distances, Å": {"N": [2.29, 2.36, 2.38, 2.38, 2.38, 2.38]}, "guest's Bader charge, e": 1.04, "guest's Bader volume, Å³": 12.9, "guest's moment, μB": 0.0, "relaxation volume, Å³": -1.0, "atoms around the guest (x y z from it, Å)": "N 2.29 0.00 0.00; N -2.36 0.00 0.00; N -0.01 -2.38 0.00; N -0.01 0.00 -2.38; N -0.01 2.38 0.00; N -0.01 0.00 2.38; Zr 2.34 0.00 -2.23; Zr 2.34 -2.23 0.00; Zr 2.34 0.00 2.23; Zr 2.34 2.23 0.00; Zr -0.01 -2.29 2.29; Zr -0.01 2.29 -2.29; Zr -0.01 -2.29 -2.29; Zr -2.30 0.00 -2.29; Zr -2.30 -2.29 0.00; Zr -0.01 2.29 2.29; Zr -2.29 0.00 2.29; Zr -2.29 2.29 0.00"}, "the highest saddle, in r²SCAN": {"on a hop in which": "an atom of Zr moves 3.12 Å", "that atom's nearest atoms' distances, Å": {"N": [2.0, 2.03, 2.25, 2.25]}, "guest's nearest atoms' distances, Å": {"N": [2.2, 2.26, 2.26, 2.45, 2.45, 2.73], "Zr": [2.68]}, "guest's Bader charge, e": 0.93, "guest's Bader volume, Å³": 13.0, "guest's moment, μB": 0.0, "relaxation volume, Å³": 6.5, "atoms around the guest (x y z from it, Å)": "N 0.16 0.16 -2.18; N 0.15 -2.24 0.26; N -2.24 0.15 0.26; N 2.41 0.28 0.33; N 0.28 2.41 0.33; Zr 1.26 1.26 2.00; N -0.06 -0.06 2.73; Zr 0.16 -2.18 -2.08; Zr -2.18 0.16 -2.08; Zr -2.17 -2.17 0.26; Zr 2.47 0.17 -2.06; Zr 0.17 2.47 -2.06; Zr 2.44 -2.09 0.31; Zr -2.09 2.44 0.31; Zr 0.18 -2.18 2.56; Zr -2.18 0.18 2.56"}, "path": {"about": "Energies here are r²SCAN's with the quicker settings, over form A, which is the lowest with the final ones. These hops can be repeated without end, and each round advances the guest by 1.62 Å along [1 0 -1] on average.", "forms": {"A": {"energy, eV": 0.0, "form": "The guest is on a site of Zr, 0.01 Å from its centre. Empty site: Zr (4.6 Å from the guest)."}, "B": {"energy, eV": 0.11, "form": "The guest is on a site of Zr, 0.21 Å from its centre. Empty site: Zr (3.0 Å from the guest)."}}, "hops": [{"from": "B", "to": "B", "in which": "an atom of Zr moves 3.12 Å", "top, eV": 4.08}, {"from": "B", "to": "B", "in which": "the guest moves 2.83 Å", "top, eV": 1.22}]}, "run_times": ["r²SCAN relaxation of the perfect supercell, in our DFT code (128 atoms): 57 s on 16 vCPUs (AMD EPYC).", "r²SCAN single points at the full cutoff, on the fine mesh with a search for lower electronic states, and on the coarse mesh, in our DFT code, 2 runs (127 to 128 atoms): 792 to 1,172 s each on 16 vCPUs (AMD EPYC, Intel Xeon).", "single points in PBEsol, RPBE, optB86b-vdW, in our DFT code, 2 runs (127 to 128 atoms): 121 to 134 s each on 8 vCPUs (AMD EPYC).", "relaxations of a reference crystal or molecule in each functional, in our DFT code, 8 runs (2 atoms): 6 to 19 s each on 8 vCPUs (AMD EPYC).", "a search for forms and paths with the learned potential PET-OMat-S 1.0, which only proposes structures (127 atoms): 496 s on 8 vCPUs (AMD EPYC).", "a stretch of the search for the lowest path, which is many r²SCAN relaxations and elastic bands, in our DFT code, 2 runs (127 atoms): 83 to 98 s each on one H100.", "a search for forms and paths with the learned potential PET-MAD-S 1.6, which only proposes structures (127 atoms): 478 s on 8 vCPUs (AMD EPYC).", "r²SCAN single points at the full cutoff, on the fine mesh with a search for lower electronic states, and on the coarse mesh, in our DFT code, 5 runs (127 to 128 atoms): 35 to 43 s each on one H100.", "single points in PBEsol, RPBE, optB86b-vdW, in our DFT code, 2 runs (127 to 128 atoms): 11 to 30 s each on one H100.", "a search for single sites' forms with the learned potential PET-OMat-S 1.0, which only proposes structures, 2 runs (127 to 128 atoms): 87 to 369 s each on 4 vCPUs (AMD EPYC).", "r²SCAN relaxations of one site, in our DFT code, 2 runs (127 to 128 atoms): 60 to 98 s each on 8 vCPUs (AMD EPYC, AMD EPYC 9755)."]}